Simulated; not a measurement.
{"formula": "Li2Sr6Cd", "space_group": "Fmmm", "property": "plasma frequency and Fermi velocity", "method": {"name": "r²SCAN", "program": "The DFT code and BoltzTraP2 26.3.1", "known_error": "In our tests on 28 metals, its plasma frequencies missed the measured ones by 13% in the median and were mostly too high, most of all in the magnets Fe and FeSn, at 1.7 and 2.6 times the measured."}, "notes": ["BoltzTraP2 interpolated the bands from 9556 irreducible k-points. The sums over the Fermi surface are at 300 K, without spin–orbit coupling, averaged over magnetic domains. The plasma frequency is Drude's, unscreened. All electrons are taken to have one mean free path λ, which isn't calculated. Correlations that make electrons heavier are left out.", "These are the figures of the magnetic order that is given, and can change much with that order.", "The remaining notes are on the crystal's structure and ground state.", "r²SCAN can give a metal moments that are too large, or that the real one lacks, and can choose the wrong order."], "caution": "The crystal's structure or ground state is in some doubt; see the notes after the results.", "values": {"plasma_frequency_eV": 1.7, "rms_fermi_velocity_1e5_m_per_s": 2.33, "resistivity_times_mean_free_path_1e-16_ohm_m2": 43.4, "lowest_plasma_frequency_eV": 1.67, "highest_plasma_frequency_eV": 1.74, "resistivity_times_mean_free_path_along_best_axis_1e-16_ohm_m2": 42.7, "resistivity_times_mean_free_path_along_worst_axis_1e-16_ohm_m2": 44.9}, "structure": {"cell": {"a": 5.963, "b": 14.529, "c": 17.839}, "sites": [["Li", "8i", 0, 0, 0.3297], ["Sr", "8h", 0, 0.3643, 0], ["Sr", "16m", 0, 0.1414, 0.1617], ["Cd", "4a", 0, 0, 0]], "relaxed_in": "r²SCAN", "starting_structure": "a calculated one from the Alexandria database"}, "ground_state": {"method": "r²SCAN", "program": "dft", "energy_above_hull_meV_per_atom": 12, "magnetic_order": "antiferromagnetic"}, "notes_on_the_results": {"notes": ["The plasma frequency is 1.74 eV along a, 1.67 along c and 1.67 along b, with a root mean square of 1.70. On their own k-mesh, these sums have 0.87 states per eV and atom at the Fermi level.", "The resistivity times λ is 42.7 × 10⁻¹⁶ Ω m² along a, 42.8 along b and 44.9 along c, with a harmonic mean of 43.4.", "The remaining notes are on the crystal's structure and ground state.", "In its magnetic order, a distortion strains the crystal by up to 0.6% and shifts atoms by up to 0.01 Å, which is averaged out in the structure that is given."]}, "run_times": {"this_property": ["r²SCAN single point with band energies, 26 runs (18 atoms, 140 k-points, spin-polarised): from 2.3 min (bands at 320 k-points) to 13 min (bands at 596 k-points) on 16 vCPUs, summing to 2.3 h.", "BoltzTraP2, band interpolation and Boltzmann transport, 4 runs (18 atoms, 24 bands): from 3 s (52 irreducible k-points) to 10 s (1,192 irreducible k-points) on 4 vCPUs (AMD EPYC), summing to 20 s.", "BoltzTraP2, band interpolation and Boltzmann transport, 2 runs (18 atoms, 24 bands): 36 s (3,362 irreducible k-points) and 4.0 min (9,556 irreducible k-points) on 32 vCPUs.", "Together these used 40 vCPU-hours."]}}